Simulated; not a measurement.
{"formula": "Cu2FeSe4", "space_group": "Imma", "property": "orbital make-up of the electronic states", "method": {"name": "r²SCAN, with Löwdin's projections of the states", "program": "our DFT code", "known_error": "In our tests on 61 crystals, our DFT code and VASP agreed within 0.05 eV on a centre and 1 point on a share nine times in ten, but another choice of orbitals often changes a share by 10 to 60% of itself, and typically moves a centre by 0.1 eV, or by 0.3 for an early metal's d and 0.7 for a metal's p."}, "notes": ["Our DFT code projects the states on free atoms' orbitals, made orthogonal by Löwdin's method, and our own script averages over energy, so counts and shares are approximate.", "A shell's centre is the mean energy of the middle 80% of its filled states, over all its element's atoms, and its marks are the means around their 10% and 90% points. Its count includes its share of the bonds, so a formally empty shell has one too.", "Energies are from the Fermi level, and states are counted down to −12 eV, or −17 for Se 4p. A shell may have gaps between its marks, so its centre is a mean and needn't be a level. Weight in a distant band can pull a mark far out, and the centre too.", "Densities of states are of both spins, and are converged to about 5%, except beside narrow peaks and in dips. Those at the Fermi level are averaged over about 0.1 eV, so beside a steep edge they take in its tail.", "The rest of the states lies in shells that aren't named, such as most elements' outer s, or in no orbital, as between the atoms. Most metals' empty p shells aren't projected on, so their neighbours' counts and shares take in part of that weight.", "These states are calculated without spin–orbit coupling, which would split Se 4p.", "The remaining notes are on the crystal's structure and ground state.", "Without a U, r²SCAN can turn an insulating sulfide or selenide with moments into a metal, as r²SCAN did GaV₄S₈ in our tests, though most such metals had no gap in HSE06 either.", "r²SCAN can give a metal moments that are too large, or that the real one lacks, and can choose the wrong order."], "values": {"filled_shells": {"Cu 3d": {"electrons_per_atom": 9.6, "centre_eV": -2.9, "lower_mark_eV": -4.3, "upper_mark_eV": -1.5}, "Fe 3d": {"electrons_per_atom": 6.3, "centre_eV": -3.94, "lower_mark_eV": -5.3, "upper_mark_eV": -1.2}, "Se 4p": {"electrons_per_atom": 4.6, "centre_eV": -3.35, "lower_mark_eV": -5.7, "upper_mark_eV": -0.8}}, "states_at_the_fermi_level_per_eV_per_atom": 0.45, "mean_states_per_eV_per_atom_in_ranges_from_the_fermi_level": {"−1.5 to 0 eV": 0.6, "−0.3 to 0 eV": 0.45, "0 to 0.3 eV": 0.6, "0 to 1.5 eV": 0.62}, "shares_at_the_fermi_level_percent": {"Se 4p": 62, "Cu 3d": 17, "Fe 3d": 16, "the rest": 5}, "states_at_the_fermi_level_per_eV_per_atom_of_its_element": {"Cu 3d": 0.26, "Fe 3d": 0.5, "Se 4p": 0.49}}, "structure": {"cell": {"a": 6.969, "b": 7.1, "c": 11.178}, "sites": [["Cu", "4a", 0, 0, 0], ["Cu", "4e", 0, 0.25, 0.608], ["Fe", "4c", 0.25, 0.25, 0.25], ["Se", "8h", 0, 0.0106, 0.2566], ["Se", "8i", 0.2288, 0.25, 0.0186]], "relaxed_in": "r²SCAN", "starting_structure": "a calculated one from the Alexandria database"}, "ground_state": {"method": "r²SCAN", "program": "our DFT code", "energy_above_hull_meV_per_atom": 86, "magnetic_order": "antiferromagnetic"}, "notes_on_the_results": {"notes": ["Within 1.5 eV of the Fermi level the density of states, per eV and atom and averaged over about 0.1 eV, is highest (1.03) at +0.65 eV. It stays above half of that from +0.08 to +0.93 eV. Within 1.5 eV of the Fermi level it is lowest (0.22) at the upper end of that range."]}, "run_times": {"this_property": ["Our DFT code, r²SCAN single point with density of states (14 atoms, 7×7×7 k-mesh, 12×12×12 k-mesh for the density of states, spin-polarised): 9.1 min on 16 vCPUs (Intel Xeon)."]}}